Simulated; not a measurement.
{"formula": "Y4MnOS6", "space_group": "P6_3mc", "property": "lattice thermal conductivity", "of": {"temperature_K": 300}, "method": {"name": "the phonons' Boltzmann equation by relaxation times, with three-phonon and isotope scattering but none by spins, and wave-like tunnelling between branches, on forces from r²SCAN", "program": "The DFT code and phono3py 4.13, with our own scripts for the force constants", "known_error": "In our tests near 300 K, some in PBEsol, crystals that were too anharmonic for this method or had imaginary modes came out at 0.3 to 4 times the measured value."}, "notes": ["The crystal is taken as perfectly ordered, and any mixing of its elements on one kind of site, as in a solid solution, would usually lower the conductivity, and greatly if their masses differ widely.", "The forces are those of the antiferromagnetic state that was calculated, at 0 K. Heat that the spins carry is left out, and so is their scattering of phonons. That scattering would lower the lattice's part, above all where the spins are disordered. In our test at 300 K, MnF₂, MnO and MnTe, and NiO and Fe₂O₃ with a U, came out at 0.7 to 1.4 times their measured conductivities, but Cr₂O₃ at 3.4 times.", "An element's sites are numbered in the order in which the structure lists them.", "Wavevectors q are in the reciprocal axes of the conventional cell.", "The remaining notes are on the crystal's structure and ground state.", "r²SCAN can choose the wrong magnetic order, or give one to a crystal that really has none."], "caution": "Some of these results are doubtful; see the notes after them.", "structure": {"cell": {"a": 9.089, "c": 6.547}, "sites": [["Y", "2b", "1/3", "2/3", 0], ["Y", "6c", 0.2001, 0.7999, 0.4685], ["Mn", "2a", 0, 0, 0.2978], ["O", "2b", "1/3", "2/3", 0.3418], ["S", "6c", 0.1274, 0.8726, 0.0728], ["S", "6c", 0.4663, 0.5337, 0.745]], "relaxed_in": "r²SCAN", "starting_structure": "a guess, made by putting other elements into another crystal's structure, and relaxing or resizing it with learned potentials"}, "values": {"conductivity_W_per_m_K": null}, "ground_state": {"method": "r²SCAN", "program": "dft", "energy_above_hull_meV_per_atom": 53, "magnetic_order": "antiferromagnetic"}, "notes_on_the_results": {"notes": ["The conductivity isn't settled, since the fitted force constants give imaginary phonons, among them one of 11i cm⁻¹ at M (in the Brillouin zone of P6_3mc), moving the atoms mostly perpendicular to c, with 79% of its kinetic energy on Y (69% on Y1) and 21% on S (20% on S2), so the crystal may be unstable at 0 K in this method, though the error from the fit or the k-points can be as large in a soft mode.", "With the imaginary modes simply left out, phono3py gives 0.70 W/(m K) at 300 K, as a mean over directions, with principal values from 0.61 to 0.86. That is by relaxation times and tunnelling, and without four-phonon scattering. It may be far off, and counts as no value. In our test in DFT, five real crystals with modes of up to 110i cm⁻¹ came out at 0.3 to 1.9 times their measured conductivities.", "Its harmonic spectrum, by frozen waves, leaves it unsettled whether any mode is imaginary. The lowest came out at 8i cm⁻¹ at q = (1/2, 0, 1/4).", "The remaining notes are on the crystal's structure and ground state.", "Without a U, the gap in r²SCAN of a compound with moments on an open d shell can be several times too narrow."]}, "run_times": {"this_property": ["Drawing of randomly displaced supercells: 2 s on 4 vCPUs (AMD EPYC).", "r²SCAN single point, 62 runs (spin-polarised): from 14 s (72 atoms, 4 k-points) to 63 s (120 atoms, 4 k-points) on 16 vCPUs (AMD EPYC), summing to 32 min.", "PBEsol+U single point (24 atoms, 36 k-points, spin-polarised): 22 s on 4 vCPUs (AMD EPYC).", "PBEsol+U single point (24 atoms, 150 k-points, spin-polarised): 25 s on 16 vCPUs (AMD EPYC).", "PBEsol+U relaxation (24 atoms, 36 k-points, spin-polarised, 6 steps): 20 s on 16 vCPUs (AMD EPYC).", "PBEsol+U single point with band energies, 2 runs (24 atoms, 150 k-points, spin-polarised): 49 s (bands at 58 k-points) and 55 s (bands at 73 k-points) on 16 vCPUs (AMD EPYC).", "PBEsol+U DFPT permittivity and Born charges with their ground state (24 atoms, 36 k-points, further k-points of its own for the field's response, spin-polarised): 55 s on 16 vCPUs (AMD EPYC).", "phono3py, harmonic phonons, after a fit of force constants to given forces (24 atoms, 225 q-points): 2.1 min on 16 vCPUs (AMD EPYC).", "phono3py, phonon Boltzmann transport by relaxation times with three-phonon scattering, after a fit of force constants to given forces (24 atoms, 225 q-points): 2.4 min on 16 vCPUs (AMD EPYC).", "Together these used 11 vCPU-hours."]}}